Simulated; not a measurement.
{"formula": "LiScSe2", "space_group": "R-3m", "property": "phonon spectrum", "method": {"name": "harmonic phonons by finite displacements in r²SCAN", "program": "Our DFT code for the forces and phonopy 4.13 for the interpolation, with our own scripts for the force constants and sums", "known_error": "In our tests of r²SCAN on insulators without moments, the highest optical frequency at Γ, without any longitudinal shift, was typically 1.3% from the measured one (91 crystals) and the entropy at 298 K 1.2% (62), with nine in ten within about 6 and 4%, but one soft polar mode was 30% too low."}, "notes": ["The force constants are from frozen waves at 8 distinct wavevectors, on a superlattice that is at least 15 Å across.", "The LO–TO splitting is from Born charges and ε∞ found by perturbation theory in our DFT code with r²SCAN.", "The optical frequencies at Γ are without the shift of the longitudinal modes.", "The sums over the modes are given whether or not the crystal survives to each temperature, and leave out anharmonicity and thermal expansion.", "An instability between the calculated wavevectors could be missed, as could a weak one to a uniform strain.", "The Debye temperature is that of a Debye spectrum with the same mean frequency, and can lie far from the usual one, which rests on the sound waves.", "The dispersion's lines are in the reciprocal axes of the conventional cell, and run from Γ up to the wave that doubles the primitive cell. A point with * is interpolated, which is least sure for the lowest branches, and can make a real mode imaginary. At ζ = 0 the longitudinal modes have their shift for that direction.", "Wavevectors q are in the reciprocal axes of the conventional cell.", "The remaining notes are on the crystal's structure and ground state.", "The gap in r²SCAN is typically 20 to 30% too narrow, by our tests."], "values": {"has_imaginary_modes": false, "highest_frequency_cm-1": 337, "optical_frequencies_at_gamma_cm-1": [129, 129, 168, 168, 180, 184, 184, 195, 318], "highest_longitudinal_frequency_at_gamma_cm-1": 337, "frequencies_at_zone_boundary_cm-1": {"q = (0, 0, 3/2)": [42, 42, 79, 115, 115, 163, 180, 180, 180, 180, 311, 337], "q = (0, 1/2, 1)": [90, 97, 129, 131, 133, 173, 181, 185, 186, 194, 202, 326], "q = (1/2, 0, 1/2)": [101, 104, 126, 134, 147, 166, 176, 183, 194, 203, 235, 279]}, "dispersion_cm-1": {"(ζ, 0, 0)": {"ζ = 0": [0, 0, 0, 129, 129, 168, 168, 180, 184, 195, 314, 318], "ζ = 3/8*": [90, 92, 125, 131, 148, 167, 177, 185, 189, 199, 228, 305], "ζ = 3/4": [65, 73, 106, 129, 150, 168, 169, 187, 192, 197, 252, 284], "ζ = 9/8*": [51, 59, 74, 116, 133, 163, 174, 180, 181, 199, 297, 315], "ζ = 3/2": [90, 97, 129, 131, 133, 173, 181, 185, 186, 194, 202, 326]}, "(ζ, ζ, 0)": {"ζ = 0": [0, 0, 0, 129, 129, 168, 168, 180, 184, 195, 314, 318], "ζ = 1/6*": [69, 86, 115, 135, 141, 160, 179, 182, 194, 201, 250, 303], "ζ = 1/4": [95, 117, 126, 134, 145, 170, 180, 193, 197, 199, 223, 283], "ζ = 1/3*": [102, 127, 128, 140, 147, 168, 182, 193, 197, 199, 253, 254], "ζ = 1/2": [90, 97, 129, 131, 133, 173, 181, 185, 186, 194, 202, 326]}, "(0, 0, ζ)": {"ζ = 0": [0, 0, 0, 129, 129, 168, 168, 180, 184, 184, 310, 337], "ζ = 3/8*": [16, 16, 28, 127, 127, 170, 170, 178, 184, 184, 311, 337], "ζ = 3/4*": [29, 29, 54, 121, 121, 173, 174, 174, 183, 183, 311, 337], "ζ = 9/8*": [39, 39, 72, 117, 117, 166, 178, 178, 182, 182, 311, 337], "ζ = 3/2": [42, 42, 79, 115, 115, 163, 180, 180, 180, 180, 311, 337]}}, "density_of_states": {"bin_width_cm-1": 20, "percent_of_modes": [0, 1, 2, 4, 7, 6, 15, 8, 12, 27, 3, 3, 2, 3, 4, 3, 1]}, "mean_frequency_cm-1": 168, "mean_frequency_by_element_cm-1": {"Li": 201, "Sc": 197, "Se": 137}, "debye_temperature_of_the_mean_frequency_K": 323, "widest_gap_cm-1": 0, "zero_point_energy_meV_per_atom": 31.3, "vibrational_free_energy_meV_per_atom": {"50 K": 31, "100 K": 28, "200 K": 10, "298 K": -19, "600 K": -151, "1000 K": -385}, "vibrational_entropy_J_per_K_mol_atoms": {"50 K": 2.7, "100 K": 10.3, "200 K": 23.6, "298 K": 32.7, "600 K": 49.6, "1000 K": 62.2}, "isochoric_heat_capacity_J_per_K_mol_atoms": {"50 K": 6.4, "100 K": 15.7, "200 K": 21.9, "298 K": 23.5, "600 K": 24.6, "1000 K": 24.8}, "isochoric_specific_heat_at_298_K_J_per_g_K": 0.448, "mean_on_site_force_constant_N_per_m": {"Li": 17, "Sc": 116, "Se": 97}, "rms_displacement_along_one_axis_at_298_K_Å": {"Li": 0.178, "Sc": 0.094, "Se": 0.09}, "rms_displacement_along_one_axis_at_0_K_Å": {"Li": 0.113, "Sc": 0.048, "Se": 0.042}, "rms_displacement_by_axis_at_298_K_Å": {"Li": {"c": 0.171, "perpendicular to c": 0.181}, "Sc": {"c": 0.104, "perpendicular to c": 0.088}, "Se": {"c": 0.092, "perpendicular to c": 0.088}}}, "structure": {"cell": {"a": 3.859, "c": 19.197}, "sites": [["Li", "3a", 0, 0, 0], ["Sc", "3b", 0, 0, 0.5], ["Se", "6c", 0, 0, 0.247]], "relaxed_in": "r²SCAN", "starting_structure": "a calculated one, made by putting other elements into a structure from the Materials Project or the Crystallography Open Database and relaxing it with the learned potential PET-OMat"}, "ground_state": {"method": "r²SCAN", "program": "our DFT code", "energy_above_hull_meV_per_atom": 0, "magnetic_order": "none"}, "notes_on_the_results": {"notes": ["The zone's boundary is listed only where a wave doubles the cell. The softest mode there has 76% of its kinetic energy on Se and 24% on Sc, and moves the atoms mostly perpendicular to c.", "The spectrum has no gap wider than 6 cm⁻¹.", "The remaining notes are on the crystal's structure and ground state.", "An estimate puts this formula's other structure higher. It rests on a stored DFT result in VASP's r²SCAN+rVV10, shifted by a fit to the scale of our DFT code's r²SCAN. Only the shift depends on a structure that a learned potential relaxed."]}, "run_times": {"this_property": ["Our DFT code, r²SCAN single point, 19 runs: from 8 s (4 atoms, 256 k-points) to 32 s (8 atoms, 128 k-points) on 4 vCPUs (Intel Xeon), summing to 8.3 min.", "Our DFT code, r²SCAN single point, 15 runs (16 atoms, 64 k-points): 8 to 27 s each on 16 vCPUs, summing to 4.2 min.", "Our DFT code, r²SCAN DFPT permittivity and Born charges with their ground state (4 atoms, 196 k-points, further k-points of its own for the field's response): 20 s on 4 vCPUs (Intel Xeon).", "phonopy, phonon spectrum and thermal properties from given force constants (4 atoms): 2 s on 4 vCPUs (AMD EPYC).", "phonopy, phonon density of states from given force constants (4 atoms): 2 s on 4 vCPUs (AMD EPYC).", "phonopy, phonon dispersion from given force constants (4 atoms): 1 s on 4 vCPUs (AMD EPYC).", "Together these used 1.7 vCPU-hours."]}}